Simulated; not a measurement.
{"formula": "Rh5Ir2Zn", "space_group": "I4/mmm", "property": "electric field gradients and quadrupole couplings", "method": {"name": "r²SCAN", "program": "dft", "known_error": "In our tests on 74 crystals, 83 quadrupole couplings of various elements lay typically 10% from the measured ones, and within 25% four times in five, though small ones can be far off."}, "notes": ["Spin–orbit coupling is left out, which can move the gradients at and beside Ir. In our tests it moved some heavy elements' by next to nothing, and Bi's in Bi₂Se₃ by over half."], "caution": "Some of these results are doubtful; see the notes after them.", "values": {"sites": null}, "structure": {"cell": {"a": 3.814, "c": 15.227}, "sites": [["Rh", "2a", 0, 0, 0], ["Rh", "8g", 0, 0.5, 0.1267], ["Ir", "4e", 0, 0, 0.2512], ["Zn", "2b", 0, 0, 0.5]], "relaxed_in": "r²SCAN", "starting_structure": "a calculated one from the Alexandria database"}, "ground_state": {"method": "r²SCAN", "program": "dft", "energy_above_hull_meV_per_atom": 46, "magnetic_order": "none"}, "notes_on_the_results": {"notes": ["The gradients are for atoms at rest. Vzz is the tensor's principal value of largest size, in 10²¹ V/m², and η its asymmetry. C_Q is the size of eQVzz/h, for ¹⁹¹Ir, which has spin 3/2 and Q = +816 mb (Stone, IAEA, INDC(NDS)-0833, 2021). A site's number counts its element's sites in the structure's order. None is given as a value, since a gradient at Ir didn't settle.", "The gradient at Ir didn't settle, since its Vzz of about +0.49 changes by 0.13 on a coarser mesh of k-points.", "Vzz at other sites: Rh1 +0.86, Rh2 −1.06, Zn +1.13.", "At another element's site that isn't called unsure, a coarser mesh of k-points may change the gradient by up to a quarter, or by 0.04 × 10²¹ V/m² where it is small."]}, "run_times": {"this_property": ["r²SCAN single point with electric field gradients (8 atoms, 3,888 k-points, 800 eV cutoff): 51 s on 16 vCPUs (AMD EPYC).", "r²SCAN single point with electric field gradients (8 atoms, 1,728 k-points, 800 eV cutoff): 85 s on 4 vCPUs (AMD EPYC).", "Together these used 19 vCPU-minutes."]}}